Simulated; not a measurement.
{"formula": "RbSr(CO3)F", "space_group": "P-6m2", "property": "band gap", "method": {"name": "HSE06, without phonons or spin–orbit coupling, but for the values that name the coupling", "program": "dft"}, "values": {"band_gap_eV": 5.96, "gap_type": "direct", "valence_top_at": "Γ", "conduction_bottom_at": "Γ", "least_direct_gap_eV": 5.96, "band_gap_with_spin_orbit_eV": 5.96}, "structure": {"cell": {"a": 5.291, "c": 4.794}, "sites": [["Rb", "1a", 0, 0, 0], ["Sr", "1d", "1/3", "2/3", 0.5], ["C", "1f", "2/3", "1/3", 0.5], ["O", "3k", 0.8073, 0.1927, 0.5], ["F", "1c", "1/3", "2/3", 0]], "relaxed_in": "r²SCAN", "starting_structure": "a measured one from the Crystallography Open Database"}, "ground_state": {"method": "r²SCAN", "program": "dft", "energy_above_hull_meV_per_atom": 0, "band_gap_eV": 4.77, "magnetic_order": "none"}, "notes_on_the_results": {"notes": ["The valence bands are as high at A, to within 0.01 eV.", "Spin–orbit coupling doesn't change the gap in r²SCAN on this structure, and so is taken not to change HSE06's."], "on_the_method": {"known_error": "In our tests on crystals other than halides to which it gave 4 to 6 eV, HSE06 missed 14 measured band gaps by 0.4 eV on average, nearly always too narrow, and 28 edges of absorption by as much, either way."}}, "run_times": {"this_property": ["HSE06 single point (7 atoms, 4×4×4 k-mesh): 9 s on 16 vCPUs (AMD EPYC).", "r²SCAN+SOC single point with band energies (7 atoms, 5×5×5 k-mesh, with a search for the band edges over many further k-points): 11 s on 16 vCPUs (AMD EPYC).", "Together these used 5.3 vCPU-minutes.", "Of these, the runs added for a study of the band edges with spin–orbit coupling (methods run: r²SCAN+SOC) used 2.9 vCPU-minutes.", "A calculation may also rest on runs that weren't added for it."]}}